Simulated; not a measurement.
{"formula": "La12Rh6In", "space_group": "Im-3", "property": "relaxed structure and formation energy", "method": {"name": "r²SCAN", "program": "dft", "known_error": "On alloys and other crystals with few anions or none in our tests, it missed measured formation enthalpies by 0.05 eV per atom and volumes by 1.5% on average. Its competing phases and elements may have used any of our builds. Put on one zero, their energies agreed within 0.13 meV per atom in nine of ten, but about one magnetic run in fifty ended in another state."}, "notes": ["A learned potential took the relaxation's first steps, and DFT finished it. No distortion of lower symmetry was looked for, except any that an order of spins or orbitals brings, so the crystal may be unstable against one.", "The hull is built from a list of measured and predicted phases of these elements, in the same method. Most of those were relaxed by a learned potential and then loosely by DFT, which in a few left the potential's cell as it was.", "In our tests the cohesive energies of 22 transition metals missed by 0.4 eV per atom on average, and a compound carries its elements' errors in proportion.", "The states at the Fermi level are averaged over about 0.1 eV.", "The formation energy is relative to double hcp La, fcc Rh and tetragonal In.", "Our list of phases has no other structure of this formula, so none was compared."], "structure": {"cell": {"a": 10.372}, "sites": [["La", "24g", 0, 0.1839, 0.3109], ["Rh", "12e", 0.1384, 0, 0.5], ["In", "2a", 0, 0, 0]], "relaxed_in": "r²SCAN", "before_relaxation": {"source": "a calculated one from the Alexandria database", "space_group": "Im-3", "cell": {"a": 10.375}, "sites": [["La", "24g", 0, 0.1831, 0.309], ["Rh", "12e", 0.1383, 0, 0.5], ["In", "2a", 0, 0, 0]]}}, "values": {"formation_energy_eV_per_atom": -0.631, "energy_above_hull_meV_per_atom": 19, "cohesive_energy_eV_per_atom": 4.96, "band_gap_eV": 0.0, "states_at_fermi_level_per_eV_per_atom": 0.93, "unenhanced_sommerfeld_coefficient_mJ_per_K2_per_mol_of_atoms": 2.2, "density_g_per_cm3": 7.14, "volume_Å3_per_atom": 29.36, "magnetic_order": "none", "dimensions_of_bonding": 3, "is_polar": false, "nearest_neighbours_Å": {"La–Rh": 2.69, "La–In": 3.75}, "neighbours": {"La": "3 Rh (1 at 2.69 and 2 at 3.09 Å), 1 In at 3.75 Å and 10 La (5 at 3.82, 1 at 3.92 and 4 at 3.97 Å) [1 more Rh at 3.73 Å]", "Rh": "6 La (2 at 2.69 and 4 at 3.09 Å) and 1 Rh at 2.87 Å", "In": "12 La at 3.75 Å [icosahedron]"}, "lowest_mixture_of_other_formulas": [{"formula": "La12Rh7In", "space_group": "I4/mcm", "share_of_atoms": 0.468, "formation_energy_eV_per_atom": -0.692, "structure_is_by_analogy": true}, {"formula": "La15Rh5In2", "space_group": "R3m", "share_of_atoms": 0.322, "formation_energy_eV_per_atom": -0.576, "structure_is_by_analogy": true}, {"formula": "La5Rh3", "space_group": "P-1", "share_of_atoms": 0.21, "formation_energy_eV_per_atom": -0.67, "structure_is_from": "Alexandria"}], "energy_above_that_mixture_meV_per_atom": 19}, "notes_on_the_results": {"notes": ["No lower state came from starting with parallel or opposed spins."]}, "run_times": {"relaxation_and_ground_state": ["The learned potential PET-MAD, first guess at the structure, which DFT may not use (19 atoms): 18 s on 4 vCPUs (AMD EPYC).", "r²SCAN single point, 5 runs (19 atoms): from 15 s (4×4×4 k-mesh, light settings) to 64 s (4×4×4 k-mesh, spin-polarised, light settings) on 4 vCPUs (Intel Xeon), summing to 3.4 min.", "r²SCAN single point, 6 runs: from 8 s (19 atoms, 6×6×6 k-mesh) to 1.8 min (19 atoms, 4×4×4 k-mesh, spin-polarised, light settings) on 16 vCPUs, summing to 3.3 min.", "r²SCAN relaxation (19 atoms, 4×4×4 k-mesh, 6 steps): 33 s on 16 vCPUs (Intel Xeon).", "r²SCAN single point with band energies (19 atoms, 5×5×5 k-mesh, bands at 35 k-points): 17 s on 16 vCPUs (AMD EPYC).", "Together these used 81 vCPU-minutes."]}}